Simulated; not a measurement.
{"formula": "RbAuI3", "space_group": "C2/m", "property": "relaxed structure and ground state", "method": {"name": "MS2", "program": "VASP 6.6.1", "in_general": "The crystal is relaxed with density functional theory in VASP, a plane-wave PAW code, using MS2, a meta-GGA functional, with spin. DFT starts from a learned potential's guess (PET-MAD or PET-OMat) where that lies near the starting structure, and from the starting structure too where the guess goes far. A few collinear magnetic orders are tried wherever a moment survives, and the relaxation keeps the starting symmetry unless such an order lowers it. All this is at 0 K, for perfectly ordered crystals, without zero-point energy, spin–orbit coupling, a Hubbard U or long-range dispersion forces. VASP gives the energies, forces and stresses, and our own optimiser moves the atoms and the cell, with the stress corrected for the finite cutoff. In our tests, runs on one structure settled in states up to 0.17 eV per atom apart, and volumes were up to 8% too small.", "caveats": ["Spin–orbit coupling, which is left out, may narrow this gap. In our tests on 207 iodides, pooled over methods from PBE and r²SCAN to hybrids and G₀W₀, it took 0.2 eV off the gap in the median, and up to 0.5."]}, "structure": {"cell": {"a": 13.667, "b": 8.03, "c": 8.476, "beta": 119.03}, "sites": [["Rb", "4i", 0.227, 0, 0.7201], ["Au", "2a", 0, 0, 0], ["Au", "2d", 0, 0.5, 0.5], ["I", "4i", 0.2168, 0, 0.1541], ["I", "8j", 0.0295, 0.2663, 0.3038]], "relaxed_in": "MS2", "starting_structure": "a measured one from the Crystallography Open Database", "before_relaxation": {"space_group": "C2/m", "cell": {"a": 13.594, "b": 7.932, "c": 8.725, "beta": 119.74}, "sites": [["Rb", "4i", 0.2328, 0, 0.7357], ["Au", "2a", 0, 0, 0], ["Au", "2d", 0, 0.5, 0.5], ["I", "4i", 0.2172, 0, 0.1493], ["I", "8j", 0.0357, 0.2656, 0.3177]]}}, "values": {"volume_Å3_per_atom": 40.67, "density_g_per_cm3": 5.42, "formation_energy_eV_per_atom": -0.687, "band_gap_eV": 0.66, "least_direct_gap_eV": 0.73, "magnetic_order": "none"}, "measured": ["Measured at 295 K: a = 13.594 Å, b = 7.932 Å, c = 8.725 Å and β = 119.74° (Matsushita et al., Acta Crystallographica E, 2005; COD 2206809). The relaxed volume is 0.4% smaller. In the measured cell, the relaxed fractional coordinates put every atom within 0.12 Å of its measured place."], "notes_on_the_results": {"notes": ["Relaxed RbAuI₃: space group C2/m, 10 atoms in the primitive cell, 40.67 Å³ per atom, 5.42 g/cm³", "Neighbours: Rb has 9 I at 3.75 to 4.13 Å [1 more I at 4.73 Å]. Au1 has 6 I (2 at 2.59 and 4 at 3.22 Å, the nearest two 180° apart). Au2 has 6 I (4 at 2.66 and 2 at 3.54 Å) [AuI₄ square]. I1 has 2 Au at 2.59 and 3.54 Å and 3 Rb (1 at 3.75 and 2 at 4.13 Å). I2 has 2 Au at 2.66 and 3.22 Å (166° apart) and 3 Rb (1 at 3.88, 1 at 3.91 and 1 at 4.03 Å).", "Formation energy: −0.687 eV per atom, from bcc Rb (space group Im-3m), fcc Au (space group Fm-3m) and solid I₂ (space group Cmce).", "Magnetism: no moments survive from a start with parallel spins.", "Band gap (MS2): 0.66 eV, indirect, from a point near k = (0.57, 0, −0.46) to a point near k = (0, 0.5, 0). The least direct gap is 0.73 eV, at a point near k = (0.03, 0.48, 0). Spin–orbit coupling, which is left out, may narrow this gap. In our tests on 207 iodides, pooled over methods from PBE and r²SCAN to hybrids and G₀W₀, it took 0.2 eV off the gap in the median, and up to 0.5. Here k is in the reciprocal axes of the conventional cell."]}, "run_times": {"this_calculation": ["VASP, MS2 single point (10 atoms, 16 k-points, spin-polarised, light settings): 4.6 min on 4 vCPUs (AMD EPYC).", "VASP, MS2 single point (10 atoms, 4×4×4 k-mesh): 2.5 min on 16 vCPUs (Intel Xeon).", "The learned potential PET-OMat, finite-difference Hessian to precondition DFT's relaxation, 2 runs (10 atoms): 10 s each on 4 vCPUs (AMD EPYC).", "VASP, MS2 relaxation, 2 runs (10 atoms): 5.2 min (48 k-points, 3 steps) and 6.9 min (24 k-points, 5 steps) on 16 vCPUs.", "VASP, MS2 single point with band energies (10 atoms, 48 k-points, bands at 214 k-points): 13 min on 16 vCPUs (Intel Xeon).", "Together these used 7.7 vCPU-hours."]}}